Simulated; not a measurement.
{"material": "amorphous SiO₂/largely crystalline HfO₂ with an oxide layer of 75% V and 25% Ca", "family": "dipole layers between amorphous silica and largely crystalline hafnia", "design": {"dopant": "Ca", "codopant": "V", "share": 75}, "added_cations_1e14_per_cm2": {"Ca": 1.81, "V": 5.44}, "method": "Learned potentials made this structure. NEP89 quenched the two films, and PET-MAD relaxed them, and then, with every mass set to 25 u, melted the middle of the stack at 5000 K, held it at 3200 K for 4.5 ps, cooled it to 1400 K in 9 ps and then to 100 K, and relaxed it. r²SCAN at 500 eV (PAW, Γ point, dipole correction) then relaxed it for up to 12 steps, towards 0.12 eV/Å. Atoms tagged 0 stayed where the potentials put them, and those tagged 2 moved as one body. The undoped stacks' and crystalline oxides' values were calculated beforehand in the DFT code, with the same PAW files. A threshold shift is the vacuum step of a blank, which is the same stack with a layer of HfO₂, less this stack's.", "check_against_measurements": "This method missed its check: for six elements, differences between mean shifts were 0.32 V off, where 0.25 was allowed and predicting no change gives 0.44. That supports a large change's direction, and not its size. The other quantities are unchecked. No measured shift was compared for Ca. No measured shift was compared for V.", "limits": "There is no silicon channel, gate metal or fixed charge, and the layer was put at the interface by hand. The potentials have no explicit long-range electrostatics. PET-MAD's energies favour large dipoles more than r²SCAN's do, so it probably exaggerates differences between layers. The slab's free faces can set its gap. The melt's height is fixed by an assumed volume for each oxide, which the added thickness mostly repeats.", "note": "This is one small glass. Its step scatters from glass to glass by 0.6 to 1.2 V, depending on the layer, so only the mean of many is a prediction. A state's shares are as the DFT code divides it among the atoms, and another division would give other shares.", "zero_of_the_shifts": "The blank only adds HfO₂ to HfO₂, which should shift nothing, yet its vacuum step lies 0.26 ± 0.05 V from that of the stack with no layer, for an unknown cause. So the zero of these shifts is unsure by about that much, and those from the blank were mostly more negative than the measured ones.", "threshold_shift_of_all_cells_V": {"mean": -0.392, "standard_error": 0.072, "cells": 125, "mean_from_the_stack_with_no_layer": -0.116}, "r2SCAN": {"vacuum_step_hafnia_less_silica_eV": -0.928, "slab_gap_eV": 2.329, "highest_filled_state_shares": {"O": 0.95, "Si": 0.0, "Hf": 0.05, "V": 0.0, "Ca": 0.0}, "lowest_empty_state_shares": {"O": 0.21, "Si": 0.0, "Hf": 0.01, "V": 0.78, "Ca": 0.0}, "threshold_shift_V": -0.023, "largest_force_left_eV_per_angstrom": 0.097, "dopants": {"Ca": {"effective_coordination_number": 4.36, "oxygen_bond_angstrom": 2.356, "share_of_its_oxygens_on_Si": 0.3, "share_of_its_oxygens_on_Hf": 0.3}, "V": {"effective_coordination_number": 3.78, "oxygen_bond_angstrom": 1.726, "share_of_its_oxygens_on_Si": 0.05, "share_of_its_oxygens_on_Hf": 0.52}}, "Si_O_Si_bridges": 47, "oxygens_on_one_Si": 2, "O_O_bonds": 0}, "structure_from_the_learned_potentials": {"cell_angstrom": [10.5, 10.5, 30.0], "elements": "O O O O Si O O Si O O O Si O O Si O O Si O O O O O O O O O O Si O Si O Si O O Si O Si O O O O Si O Si O O Si O O Si Si Si O O Si O O O O O Si Si O Si Si O Si Si Si O O O O O O O O O O Hf Hf Hf Hf Hf O Hf O O Hf Hf O O O O O O O O Hf O O O Hf Hf O Hf O O Hf Hf O Hf O O Hf O O O O O O Hf O O Hf Hf Hf O O Hf Hf Hf O Hf O O O O O O O O O O O O V O O O O O O O O V O V Ca V O V O V Ca O O O", "tags": "0100001010110000100011001011011001110111011010101010100011111110001101102121212122212111221212222211221212211112222121111221121121112222111112211111111111111111111111111", "positions_angstrom": [[1.927, 1.31, 7.855], [9.472, 10.197, 12.138], [3.949, 4.829, 6.084], [0.362, 1.265, 5.734], [1.901, 1.433, 6.222], [4.692, 8.739, 5.599], [6.679, 6.129, 12.598], [2.369, 4.428, 6.213], [1.022, 1.366, 12.317], [0.579, 6.617, 7.657], [0.555, 6.526, 11.973], [5.212, 5.424, 12.897], [9.398, 4.539, 7.435], [5.057, 4.369, 8.284], [8.849, 8.543, 6.279], [2.846, 0.21, 5.707], [1.256, 9.099, 12.151], [0.757, 1.27, 8.971], [10.086, 7.746, 5.558], [2.122, 8.178, 6.078], [8.14, 1.764, 11.402], [8.812, 5.083, 11.689], [7.41, 8.107, 5.646], [7.438, 3.297, 8.66], [5.286, 2.725, 10.201], [5.612, 6.641, 6.893], [4.893, 7.837, 9.682], [2.48, 7.56, 10.5], [5.364, 5.053, 6.853], [0.501, 3.877, 12.086], [4.562, 2.673, 11.639], [6.166, 9.104, 7.718], [8.04, 3.655, 7.183], [2.98, 3.041, 11.548], [0.098, 5.152, 9.763], [8.875, 8.364, 9.483], [9.86, 1.13, 8.166], [0.502, 10.45, 11.689], [4.676, 1.148, 12.165], [0.933, 2.581, 9.912], [2.357, 2.89, 5.66], [8.314, 9.836, 9.878], [7.505, 5.974, 11.203], [6.804, 4.389, 6.372], [1.429, 2.687, 11.449], [1.598, 4.3, 7.669], [4.341, 8.955, 11.96], [5.981, 8.136, 6.41], [6.773, 10.036, 11.965], [1.528, 5.65, 5.459], [5.232, 10.261, 11.533], [9.491, 1.085, 6.579], [6.102, 3.831, 9.384], [8.904, 10.156, 6.128], [3.611, 9.394, 7.905], [0.962, 7.053, 6.14], [5.263, 3.828, 12.525], [10.392, 8.121, 10.028], [7.997, 7.244, 10.334], [0.817, 0.086, 10.08], [6.555, 5.085, 10.279], [8.132, 0.179, 11.302], [4.008, 7.632, 11.037], [8.875, 8.168, 7.853], [4.966, 9.235, 8.796], [0.256, 5.11, 8.173], [4.23, 6.273, 11.896], [10.402, 5.205, 11.352], [3.306, 9.262, 6.306], [1.034, 7.838, 11.14], [5.135, 10.402, 9.894], [8.444, 2.309, 6.359], [2.501, 6.647, 24.479], [2.356, 0.339, 20.892], [2.497, 1.398, 24.482], [4.846, 6.927, 16.554], [5.998, 9.088, 24.538], [9.531, 0.328, 20.841], [4.246, 1.438, 22.528], [3.23, 1.877, 16.71], [9.499, 5.276, 23.008], [4.249, 2.691, 24.112], [0.75, 7.94, 24.11], [9.648, 4.405, 18.881], [7.748, 7.94, 24.109], [4.127, 0.125, 14.873], [0.782, 6.881, 20.405], [7.813, 6.671, 15.542], [7.748, 1.44, 22.527], [0.749, 2.69, 24.11], [0.767, 1.764, 20.4], [2.499, 9.088, 24.541], [5.98, 5.538, 20.9], [0.75, 4.162, 22.721], [0.745, 1.439, 22.526], [2.499, 3.839, 24.539], [9.497, 6.644, 24.48], [7.746, 6.69, 22.525], [5.965, 4.518, 17.048], [2.483, 9.515, 19.296], [5.997, 6.647, 24.48], [9.499, 3.836, 24.533], [4.101, 8.33, 18.792], [2.501, 0.026, 23.013], [9.622, 9.55, 19.079], [5.998, 1.398, 24.482], [5.998, 5.276, 23.009], [4.269, 3.041, 18.894], [6.031, 8.072, 20.53], [7.684, 6.767, 20.401], [4.251, 1.776, 20.475], [7.748, 9.413, 22.722], [5.999, 0.027, 23.012], [9.499, 9.084, 24.533], [5.999, 3.838, 24.536], [7.705, 1.512, 20.325], [4.246, 6.688, 22.523], [9.295, 8.045, 20.36], [9.233, 8.874, 17.091], [2.456, 2.897, 20.631], [3.167, 4.809, 16.876], [4.248, 4.161, 22.722], [4.248, 7.938, 24.11], [7.166, 2.499, 18.386], [5.403, 10.148, 17.06], [7.749, 2.691, 24.11], [5.824, 9.554, 19.095], [5.927, 4.236, 19.16], [4.249, 9.411, 22.723], [2.509, 8.063, 20.775], [2.646, 4.311, 19.03], [4.241, 6.968, 20.43], [9.5, 0.026, 23.01], [0.752, 9.412, 22.723], [2.499, 5.276, 23.009], [7.748, 4.163, 22.721], [6.021, 0.282, 20.846], [7.738, 10.421, 18.989], [6.101, 2.805, 20.66], [0.816, 8.328, 18.945], [1.164, 2.82, 18.425], [9.499, 1.394, 24.482], [0.748, 6.687, 22.525], [0.871, 5.44, 18.922], [9.916, 5.036, 14.633], [4.324, 5.564, 19.024], [4.725, 5.42, 14.417], [1.631, 1.276, 17.232], [0.682, 0.426, 18.86], [0.651, 1.385, 16.005], [2.276, 10.058, 17.242], [9.584, 5.559, 20.829], [9.001, 3.762, 17.026], [4.177, 0.31, 19.167], [2.507, 5.55, 20.824], [7.717, 3.761, 14.975], [8.704, 5.035, 15.666], [9.452, 2.795, 20.104], [8.341, 7.445, 17.036], [3.72, 8.726, 16.178], [4.646, 5.331, 16.242], [8.321, 1.274, 16.3], [4.67, 0.962, 16.159], [5.906, 2.096, 15.775], [7.483, 2.562, 16.622], [8.844, 2.997, 13.075], [7.781, 5.144, 19.143], [9.405, 6.162, 17.354], [7.247, 7.698, 18.357]]}, "structure_after_r2SCAN": {"cell_angstrom": [10.5, 10.5, 30.0], "elements": "O O O O Si O O Si O O O Si O O Si O O Si O O O O O O O O O O Si O Si O Si O O Si O Si O O O O Si O Si O O Si O O Si Si Si O O Si O O O O O Si Si O Si Si O Si Si Si O O O O O O O O O O Hf Hf Hf Hf Hf O Hf O O Hf Hf O O O O O O O O Hf O O O Hf Hf O Hf O O Hf Hf O Hf O O Hf O O O O O O Hf O O Hf Hf Hf O O Hf Hf Hf O Hf O O O O O O O O O O O O V O O O O O O O O V O V Ca V O V O V Ca O O O", "tags": "0100001010110000100011001011011001110111011010101010100011111110001101102121212122212111221212222211221212211112222121111221121121112222111112211111111111111111111111111", "positions_angstrom": [[1.927, 1.31, 7.855], [9.452, 10.268, 12.115], [3.949, 4.829, 6.084], [0.362, 1.265, 5.734], [1.901, 1.433, 6.222], [4.692, 8.739, 5.599], [6.556, 6.285, 12.487], [2.369, 4.428, 6.213], [1.072, 1.355, 12.311], [0.579, 6.617, 7.657], [0.647, 6.5, 11.903], [5.122, 5.523, 12.761], [9.398, 4.539, 7.435], [5.057, 4.369, 8.284], [8.849, 8.543, 6.279], [2.846, 0.21, 5.707], [1.192, 9.098, 12.163], [0.757, 1.27, 8.971], [10.086, 7.746, 5.558], [2.122, 8.178, 6.078], [8.082, 1.835, 11.463], [8.783, 5.231, 11.712], [7.41, 8.107, 5.646], [7.438, 3.297, 8.66], [5.263, 2.766, 10.2], [5.612, 6.641, 6.893], [4.894, 7.846, 9.656], [2.436, 7.712, 10.397], [5.364, 5.053, 6.853], [0.394, 3.864, 12.094], [4.512, 2.735, 11.622], [6.166, 9.104, 7.718], [8.04, 3.655, 7.183], [2.931, 3.116, 11.552], [0.053, 5.131, 9.756], [8.83, 8.429, 9.473], [9.86, 1.13, 8.166], [0.489, 10.471, 11.681], [4.643, 1.194, 12.09], [0.91, 2.576, 9.923], [2.357, 2.89, 5.66], [8.294, 9.913, 9.867], [7.465, 6.062, 11.163], [6.804, 4.389, 6.372], [1.385, 2.708, 11.469], [1.598, 4.3, 7.669], [4.312, 9.0, 11.908], [5.981, 8.136, 6.41], [6.749, 10.086, 11.95], [1.528, 5.65, 5.459], [5.218, 10.306, 11.489], [9.491, 1.085, 6.579], [6.108, 3.843, 9.38], [8.904, 10.156, 6.128], [3.611, 9.394, 7.905], [0.962, 7.053, 6.14], [5.224, 3.906, 12.498], [10.323, 8.141, 10.05], [7.91, 7.329, 10.279], [0.821, 0.079, 10.072], [6.58, 5.096, 10.254], [8.106, 0.253, 11.302], [3.95, 7.692, 10.967], [8.875, 8.168, 7.853], [4.966, 9.235, 8.796], [0.256, 5.11, 8.173], [4.114, 6.28, 11.726], [10.369, 5.22, 11.346], [3.306, 9.262, 6.306], [1.006, 7.866, 11.11], [5.142, 10.429, 9.854], [8.444, 2.309, 6.359], [2.348, 7.678, 24.108], [2.209, 1.339, 20.51], [2.344, 2.429, 24.111], [4.573, 7.732, 15.87], [5.845, 10.118, 24.167], [9.396, 1.34, 20.464], [4.093, 2.468, 22.157], [3.142, 2.862, 16.383], [9.346, 6.307, 22.637], [4.096, 3.721, 23.741], [0.597, 8.97, 23.739], [9.439, 5.455, 18.573], [7.594, 8.971, 23.738], [3.978, 1.089, 14.583], [0.637, 7.878, 20.034], [7.678, 7.738, 15.181], [7.595, 2.471, 22.156], [0.596, 3.72, 23.74], [0.642, 2.755, 20.022], [2.346, 10.119, 24.17], [5.8, 6.557, 20.53], [0.597, 5.192, 22.351], [0.592, 2.47, 22.155], [2.346, 4.87, 24.168], [9.344, 7.675, 24.109], [7.593, 7.72, 22.154], [5.842, 5.44, 16.723], [2.34, 10.505, 18.923], [5.844, 7.677, 24.109], [9.346, 4.866, 24.162], [3.962, 9.307, 18.382], [2.348, 1.057, 22.642], [9.483, 10.555, 18.712], [5.845, 2.428, 24.111], [5.846, 6.307, 22.638], [4.138, 4.032, 18.561], [5.863, 9.09, 20.182], [7.507, 7.816, 20.052], [4.113, 2.762, 20.111], [7.595, 10.444, 22.351], [5.846, 1.057, 22.641], [9.346, 10.115, 24.162], [5.846, 4.869, 24.166], [7.578, 2.517, 19.954], [4.093, 7.718, 22.152], [9.13, 9.054, 19.982], [9.073, 9.951, 16.724], [2.308, 3.902, 20.296], [2.914, 5.656, 16.583], [4.095, 5.192, 22.352], [4.095, 8.969, 23.739], [7.088, 3.495, 18.0], [5.319, 11.094, 16.713], [7.596, 3.721, 23.74], [5.695, 10.556, 18.736], [5.785, 5.227, 18.82], [4.096, 10.442, 22.352], [2.371, 9.069, 20.393], [2.49, 5.281, 18.673], [4.086, 7.954, 20.041], [9.347, 1.057, 22.639], [0.6, 10.443, 22.352], [2.346, 6.306, 22.639], [7.595, 5.193, 22.35], [5.872, 1.299, 20.473], [7.598, 11.43, 18.628], [5.983, 3.805, 20.294], [0.667, 9.315, 18.58], [1.114, 3.728, 18.051], [9.346, 2.425, 24.112], [0.595, 7.718, 22.154], [0.705, 6.404, 18.576], [9.879, 6.188, 14.464], [4.182, 6.558, 18.605], [4.535, 5.638, 14.236], [1.526, 2.259, 16.854], [0.544, 1.401, 18.472], [0.568, 2.412, 15.601], [2.149, 11.042, 16.869], [9.417, 6.582, 20.467], [8.85, 4.832, 16.71], [4.033, 1.298, 18.79], [2.374, 6.568, 20.445], [7.639, 4.787, 14.643], [8.586, 6.113, 15.356], [9.326, 3.801, 19.721], [8.171, 8.524, 16.668], [3.627, 9.653, 15.891], [4.417, 6.099, 15.94], [8.242, 2.422, 15.662], [4.552, 1.921, 15.85], [5.779, 3.063, 15.444], [7.353, 3.636, 16.223], [8.609, 3.097, 13.22], [7.594, 6.211, 18.791], [9.212, 7.248, 17.05], [7.043, 8.752, 17.968]]}, "run_times": ["melt and quench of 2 cells with the learned potential PET-MAD, 64 runs (169 atoms): 3,159 to 12,857 s each on 4 vCPUs (AMD EPYC, Intel Xeon).", "r²SCAN relaxation, 128 runs (169 atoms): 112 to 1,063 s each on 16 vCPUs (AMD EPYC, Intel Xeon).", "HSE06 single point, 4 runs (169 atoms): 953 to 1,256 s each on 16 vCPUs (AMD EPYC, Intel Xeon)."]}